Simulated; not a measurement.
{"formula": "LaYO3", "space_group": "Ibca", "property": "Raman spectrum", "method": {"name": "harmonic modes at Γ, from force constants, Born charges and Raman tensors by perturbation theory in r²SCAN, with Placzek's formula for a powder's areas at 532 nm and 300 K, off resonance", "program": "The DFT code, with our own scripts for the modes, their symmetries and their areas", "known_error": "In our tests on 40 insulators, half of 110 measured Raman lines were met within 1.4%, and nine in ten within 7%; the line of largest area was the one that is measured strongest in 8 of 10 crystals (whose spectra we took from memory), and no efficiency was set against a measured one."}, "notes": ["Strongest means of largest area. Widths aren't calculated, and a narrow line may stand taller.", "Only a few kinds of bond are examined in naming a mode's motion, so it may also stretch others.", "The remaining notes are on the crystal's structure and ground state.", "The gap in r²SCAN is typically 20 to 30% too narrow, by our tests."], "caution": "Some of these results are doubtful; see the notes after them.", "structure": {"cell": {"a": 10.971, "b": 10.992, "c": 11.023}, "sites": [["La", "8a", 0, 0, 0], ["La", "8d", 0.25, 0.2236, 0], ["Y", "8c", 0.2182, 0, 0.25], ["Y", "8e", 0, 0.25, 0.2779], ["O", "16f", 0.098, 0.142, 0.1342], ["O", "16f", 0.1308, 0.1037, 0.8497], ["O", "16f", 0.1404, 0.1262, 0.3907]], "relaxed_in": "r²SCAN", "starting_structure": "an ordered model of a disordered alloy, made by putting other elements into a structure from the Materials Project or the Crystallography Open Database and relaxing it with the learned potential PET-OMat"}, "values": {"lines_allowed_by_symmetry": 54, "strongest_line_cm-1": 334, "strongest_line_percent_of_area": 21, "strongest_line_efficiency_1e-9_per_cm_per_sr": 77, "total_efficiency_1e-9_per_cm_per_sr": 360, "lines": [{"frequency_cm-1": 96, "symmetry": "B1g", "area_percent_of_strongest": 4, "kinetic_energy_and_motion": "La 69%, Y 25%"}, {"frequency_cm-1": 102, "symmetry": "B3g", "area_percent_of_strongest": 3, "kinetic_energy_and_motion": "La 67%, Y 29%"}, {"frequency_cm-1": 109, "symmetry": "B2g", "area_percent_of_strongest": "<1", "kinetic_energy_and_motion": "La 66%, Y 27%"}, {"frequency_cm-1": 112, "symmetry": "B1g", "area_percent_of_strongest": "<1", "kinetic_energy_and_motion": "La 56%, Y 37%"}, {"frequency_cm-1": 126, "symmetry": "B2g", "area_percent_of_strongest": 1, "kinetic_energy_and_motion": "Y 91%"}, {"frequency_cm-1": 127, "symmetry": "B3g", "area_percent_of_strongest": 1, "kinetic_energy_and_motion": "Y 79%"}, {"frequency_cm-1": 129, "symmetry": "Ag", "area_percent_of_strongest": 9, "kinetic_energy_and_motion": "La 66%, Y 26%"}, {"frequency_cm-1": 141, "symmetry": "B3g", "area_percent_of_strongest": "<1", "kinetic_energy_and_motion": "La 76%, Y 18%"}, {"frequency_cm-1": 164, "symmetry": "Ag", "area_percent_of_strongest": 2, "kinetic_energy_and_motion": "Y 63%, La 27%"}, {"frequency_cm-1": 166, "symmetry": "B2g", "area_percent_of_strongest": "<1", "kinetic_energy_and_motion": "Y 85%"}, {"frequency_cm-1": 182, "symmetry": "B1g", "area_percent_of_strongest": "<1", "kinetic_energy_and_motion": "Y 88%"}, {"frequency_cm-1": 189, "symmetry": "Ag", "area_percent_of_strongest": "<1", "kinetic_energy_and_motion": "Y 87%"}, {"frequency_cm-1": 192, "symmetry": "B3g", "area_percent_of_strongest": 1, "kinetic_energy_and_motion": "Y 69%, O 21%"}, {"frequency_cm-1": 193, "symmetry": "B1g", "area_percent_of_strongest": "<1", "kinetic_energy_and_motion": "Y 52%, La 34%"}, {"frequency_cm-1": 202, "symmetry": "B2g", "area_percent_of_strongest": "<1", "kinetic_energy_and_motion": "Y 74%"}, {"frequency_cm-1": 208, "symmetry": "B3g", "area_percent_of_strongest": "<1", "kinetic_energy_and_motion": "Y 70%, La 20%"}, {"frequency_cm-1": 213, "symmetry": "B1g", "area_percent_of_strongest": "<1", "kinetic_energy_and_motion": "Y 61%, La 28%"}, {"frequency_cm-1": 219, "symmetry": "B2g", "area_percent_of_strongest": 5, "kinetic_energy_and_motion": "Y 81%"}, {"frequency_cm-1": 246, "symmetry": "B2g", "area_percent_of_strongest": "<1", "kinetic_energy_and_motion": "O 91%; stretches Y–O"}, {"frequency_cm-1": 247, "symmetry": "B3g", "area_percent_of_strongest": "<1", "kinetic_energy_and_motion": "O 88%; stretches Y–O"}, {"frequency_cm-1": 256, "symmetry": "B1g", "area_percent_of_strongest": "<1", "kinetic_energy_and_motion": "O 89%; stretches Y–O"}, {"frequency_cm-1": 265, "symmetry": "Ag", "area_percent_of_strongest": 8, "kinetic_energy_and_motion": "O 94%; stretches Y–O"}, {"frequency_cm-1": 271, "symmetry": "B3g", "area_percent_of_strongest": 4, "kinetic_energy_and_motion": "O 94%; stretches Y–O"}, {"frequency_cm-1": 277, "symmetry": "B1g", "area_percent_of_strongest": 9, "kinetic_energy_and_motion": "O 94%; stretches La–O"}, {"frequency_cm-1": 279, "symmetry": "B2g", "area_percent_of_strongest": "<1", "kinetic_energy_and_motion": "O 96%; stretches La–O and Y–O"}, {"frequency_cm-1": 289, "symmetry": "Ag", "area_percent_of_strongest": 4, "kinetic_energy_and_motion": "O 98%; stretches La–O and Y–O"}, {"frequency_cm-1": 301, "symmetry": "B3g", "area_percent_of_strongest": 1, "kinetic_energy_and_motion": "O 95%; stretches Y–O and La–O"}, {"frequency_cm-1": 302, "symmetry": "B1g", "area_percent_of_strongest": "<1", "kinetic_energy_and_motion": "O 96%; stretches La–O"}, {"frequency_cm-1": 309, "symmetry": "B2g", "area_percent_of_strongest": 11, "kinetic_energy_and_motion": "O 98%; stretches La–O and Y–O"}, {"frequency_cm-1": 325, "symmetry": "Ag", "area_percent_of_strongest": 5, "kinetic_energy_and_motion": "O 94%; stretches La–O"}, {"frequency_cm-1": 328, "symmetry": "Ag", "area_percent_of_strongest": 10, "kinetic_energy_and_motion": "O 93%; stretches La–O and Y–O"}, {"frequency_cm-1": 331, "symmetry": "B2g", "area_percent_of_strongest": 67, "kinetic_energy_and_motion": "O 89%; stretches Y–O"}, {"frequency_cm-1": 334, "symmetry": "B1g", "area_percent_of_strongest": 56, "kinetic_energy_and_motion": "O 92%; stretches La–O"}, {"frequency_cm-1": 334, "symmetry": "B3g", "area_percent_of_strongest": 100, "kinetic_energy_and_motion": "O 96%; stretches La–O"}, {"frequency_cm-1": 344, "symmetry": "Ag", "area_percent_of_strongest": 7, "kinetic_energy_and_motion": "O 94%; stretches La–O"}, {"frequency_cm-1": 347, "symmetry": "B2g", "area_percent_of_strongest": 38, "kinetic_energy_and_motion": "O 94%; stretches Y–O and La–O"}, {"frequency_cm-1": 359, "symmetry": "B1g", "area_percent_of_strongest": 24, "kinetic_energy_and_motion": "O 95%; stretches Y–O"}, {"frequency_cm-1": 361, "symmetry": "B3g", "area_percent_of_strongest": 6, "kinetic_energy_and_motion": "O 95%; stretches Y–O and La–O"}, {"frequency_cm-1": 372, "symmetry": "Ag", "area_percent_of_strongest": 1, "kinetic_energy_and_motion": "O 97%; stretches Y–O"}, {"frequency_cm-1": 389, "symmetry": "B1g", "area_percent_of_strongest": "<1", "kinetic_energy_and_motion": "O 95%; stretches La–O and Y–O"}, {"frequency_cm-1": 392, "symmetry": "B3g", "area_percent_of_strongest": 10, "kinetic_energy_and_motion": "O 94%; stretches La–O and Y–O"}, {"frequency_cm-1": 393, "symmetry": "B2g", "area_percent_of_strongest": 8, "kinetic_energy_and_motion": "O 95%; stretches Y–O"}, {"frequency_cm-1": 414, "symmetry": "B1g", "area_percent_of_strongest": 29, "kinetic_energy_and_motion": "O 97%; stretches Y–O"}, {"frequency_cm-1": 415, "symmetry": "B3g", "area_percent_of_strongest": 9, "kinetic_energy_and_motion": "O 96%; stretches La–O and Y–O"}, {"frequency_cm-1": 417, "symmetry": "B2g", "area_percent_of_strongest": 2, "kinetic_energy_and_motion": "O 98%; stretches La–O"}, {"frequency_cm-1": 498, "symmetry": "B1g", "area_percent_of_strongest": "<1", "kinetic_energy_and_motion": "O 96%; stretches La–O"}, {"frequency_cm-1": 500, "symmetry": "B2g", "area_percent_of_strongest": "<1", "kinetic_energy_and_motion": "O 94%; stretches La–O"}, {"frequency_cm-1": 520, "symmetry": "B3g", "area_percent_of_strongest": "<1", "kinetic_energy_and_motion": "O 95%; stretches La–O and Y–O"}, {"frequency_cm-1": 523, "symmetry": "Ag", "area_percent_of_strongest": "<1", "kinetic_energy_and_motion": "O 100%; stretches Y–O and La–O"}, {"frequency_cm-1": 537, "symmetry": "Ag", "area_percent_of_strongest": 2, "kinetic_energy_and_motion": "O 100%; stretches Y–O and La–O"}, {"frequency_cm-1": 544, "symmetry": "B3g", "area_percent_of_strongest": 6, "kinetic_energy_and_motion": "O 95%; stretches La–O and Y–O"}, {"frequency_cm-1": 544, "symmetry": "Ag", "area_percent_of_strongest": 4, "kinetic_energy_and_motion": "O 100%; stretches La–O"}, {"frequency_cm-1": 556, "symmetry": "B1g", "area_percent_of_strongest": 6, "kinetic_energy_and_motion": "O 95%; stretches Y–O and La–O"}, {"frequency_cm-1": 558, "symmetry": "B2g", "area_percent_of_strongest": 8, "kinetic_energy_and_motion": "O 96%; stretches La–O"}], "optical_modes_by_where_symmetry_allows_them": {"Raman": "12Ag + 14B1g + 14B2g + 14B3g", "infrared": "16B1u + 16B2u + 16B3u", "neither Raman nor infrared": "15Au"}, "mean_electronic_permittivity": 3.9}, "ground_state": {"method": "r²SCAN", "program": "dft", "energy_above_hull_meV_per_atom": 32, "magnetic_order": "none"}, "notes_on_the_results": {"notes": ["The line at 331 cm⁻¹ is 67% as strong as the strongest, so the calculation's error could make them change places.", "A spectrum might not resolve the strongest and the line at 334.1 cm⁻¹. As one line, they would have an efficiency of 121 × 10⁻⁹ per cm and steradian, but only vibrations that symmetry makes equal count as one line here.", "In the vibration at 334 cm⁻¹, with the largest move of an atom taken as 0.1 Å, the first-order changes of length include −0.03 to +0.03 Å for Y–O (2.25 to 2.41 Å long, and changing most at 2.25) and −0.10 to +0.10 Å for La–O (2.37 to 2.49 Å long, and changing most at 2.40).", "A separate calculation of its harmonic spectrum, by frozen waves, found no imaginary mode at its own wavevectors.", "The remaining notes are on the crystal's structure and ground state.", "Another structure of this formula, one from the Materials Project in space group Pnma, lies 16 meV per atom below the crystal."]}, "run_times": {"this_property": ["r²SCAN DFPT Γ-point phonons, permittivity and Born charges with their ground state (40 atoms, 16 k-points, further k-points of its own for the field's response): 2.1 min on 16 vCPUs (AMD EPYC).", "r²SCAN DFPT Raman tensors and χ⁽²⁾ with their ground state (40 atoms, 2×2×2 k-mesh, further k-points of its own for the field's response): 2.4 min on 16 vCPUs (AMD EPYC).", "Together these used 73 vCPU-minutes."]}}